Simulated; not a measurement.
{"formula": "BaBiZnF7", "space_group": "P2_1/c", "property": "electric field gradients and quadrupole couplings", "method": {"name": "r²SCAN", "program": "dft", "known_error": "In our tests on 74 crystals, 83 quadrupole couplings of various elements lay typically 10% from the measured ones, and within 25% four times in five, though small ones can be far off."}, "notes": ["The gradients are for atoms at rest. Vzz is the tensor's principal value of largest size. A coupling is the size of eQVzz/h, for the isotope's tabulated quadrupole moment Q (Stone, IAEA, INDC(NDS)-0833, 2021, and for Bi arXiv:2503.19488). A site's number counts its element's sites in the structure's order. The gradients are calculated with harder PAW data than usual, which can change the gradients at elements other than Bi by about a tenth.", "Spin–orbit coupling is left out, which can move the gradients at and beside Bi. In our tests it moved some heavy elements' by next to nothing, and Bi's in Bi₂Se₃ by over half.", "The remaining notes are on the crystal's structure and ground state.", "Without spin–orbit coupling, the gap in r²SCAN of a compound of Pb, Bi or Po can be far wider than the real one, as it is in PbTe and Bi₂Te₃.", "With spin–orbit coupling a gap in r²SCAN is usually too narrow, so it needn't be nearer the real one than the gap without."], "caution": "Some of these results are doubtful; see the notes after them.", "values": {"sites": {"Ba": {"Vzz_1e21_V_per_m2": -8.07, "asymmetry": 0.59, "isotope": "137Ba", "quadrupole_coupling_size_MHz": 46.1, "highest_NQR_line_MHz": 24.3}, "Bi": {"Vzz_1e21_V_per_m2": 9.57, "asymmetry": 0.59, "Vzz_axis": "at 75° to its shortest bond (to F)", "isotope": "209Bi", "quadrupole_coupling_size_MHz": 97.7, "highest_NQR_line_MHz": 15.8}, "Zn": {"Vzz_1e21_V_per_m2": -5.37, "asymmetry": 0.59, "isotope": "67Zn", "quadrupole_coupling_size_MHz": 15.8, "highest_NQR_line_MHz": 4.48}, "F1": {"Vzz_1e21_V_per_m2": -5.8, "asymmetry": 0.82}, "F2": {"Vzz_1e21_V_per_m2": 6.95, "asymmetry": 0.28}, "F3": {"Vzz_1e21_V_per_m2": 6.14, "asymmetry": 0.61}, "F4": {"Vzz_1e21_V_per_m2": -3.34, "asymmetry": 0.89}, "F5": {"Vzz_1e21_V_per_m2": 6.65, "asymmetry": 0.17}, "F6": {"Vzz_1e21_V_per_m2": -2.74, "asymmetry": 0.82}, "F7": {"Vzz_1e21_V_per_m2": -3.16, "asymmetry": 0.91}}}, "structure": {"cell": {"a": 5.613, "b": 10.948, "c": 9.645, "beta": 93.62}, "sites": [["Ba", "4e", 0.2501, 0.1564, 0.4725], ["Bi", "4e", 0.2265, 0.5766, 0.3635], ["Zn", "4e", 0.2892, 0.6485, 0.7107], ["F", "4e", 0.0158, 0.7436, 0.2755], ["F", "4e", 0.1064, 0.5172, 0.1516], ["F", "4e", 0.1481, 0.0048, 0.1135], ["F", "4e", 0.1812, 0.7289, 0.5294], ["F", "4e", 0.4057, 0.5513, 0.8664], ["F", "4e", 0.4169, 0.1142, 0.9089], ["F", "4e", 0.4997, 0.7059, 0.2761]], "relaxed_in": "r²SCAN", "starting_structure": "a calculated one from the Alexandria database"}, "ground_state": {"method": "r²SCAN", "program": "dft", "energy_above_hull_meV_per_atom": 31, "magnetic_order": "none"}, "notes_on_the_results": {"notes": ["By Löwdin's projections, Bi's p orbital along the axis of Vzz holds 0.40 electrons, and the two across it 0.43 each on average. These counts move charge from anions to cations, so they compare only between sites with like neighbours, and to about 0.03 electron. In our tests an imbalance of under 0.2 electron followed the gradient poorly.", "Where the asymmetry is near 1, Vzz's sign and axis say little.", "The remaining notes are on the crystal's structure and ground state.", "The ground state's band edges weren't searched for again with spin–orbit coupling, so its gap with that may be too wide."]}, "run_times": {"this_property": ["r²SCAN single point with electric field gradients (40 atoms, 64 k-points, 800 eV cutoff): 92 s on 16 vCPUs (AMD EPYC).", "r²SCAN single point (40 atoms, 64 k-points): 31 s on 16 vCPUs (AMD EPYC).", "Together these used 33 vCPU-minutes."]}}